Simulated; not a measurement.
{"formula": "K6MnS4", "space_group": "P6_3mc", "property": "relaxed structure and formation energy", "method": {"name": "r²SCAN+rVV10", "program": "dft", "known_error": "On compounds with a large volume per atom in our tests, it missed measured formation enthalpies by 0.06 eV per atom and volumes by 1.7% on average. Its competing phases and elements may have used one too. Put on one zero, their energies agreed within 0.13 meV per atom in nine of ten, but about one magnetic run in fifty ended in another state."}, "notes": ["A learned potential took the relaxation's first steps, and DFT finished it. No distortion of lower symmetry was looked for, except any that an order of spins or orbitals brings, so the crystal may be unstable against one.", "The hull is built from a list of measured and predicted phases of these elements, in the same method. Most of those were relaxed by a learned potential and then loosely by DFT, which in a few left the potential's cell as it was.", "In our tests the cohesive energies of 22 transition metals missed by 0.4 eV per atom on average, and a compound carries its elements' errors in proportion.", "A label such as K1 counts that element's sites, in the structure's order.", "The formation energy is relative to bcc K, antiferromagnetic δ-Mn (lower in r²SCAN+rVV10 than its usual form) and orthorhombic S₈.", "Without a U, the gap in r²SCAN+rVV10 of a compound with moments on an open d shell can be several times too narrow.", "r²SCAN+rVV10 can choose the wrong magnetic order, or give one to a crystal that really has none."], "values": {"formation_energy_eV_per_atom": -1.324, "energy_above_hull_meV_per_atom": 0, "cohesive_energy_eV_per_atom": 3.26, "band_gap_eV": 1.89, "gap_is_direct": false, "least_direct_gap_eV": 1.92, "density_g_per_cm3": 2.19, "volume_Å3_per_atom": 28.76, "magnetic_order": "antiferromagnetic", "kind_of_order_is_decided_in_this_method": true, "net_moment_μB_per_formula_unit": 0.0, "dimensions_of_bonding": 3, "is_polar": true, "nearest_neighbours_Å": {"Mn–S": 2.45, "K–S": 3.11}, "neighbours": {"K1": "4 S (3 at 3.11 and 1 at 3.18 Å) [KS₄, with angles of 78, 104, 109 and 137°]", "K2": "6 S at 3.19 to 3.67 Å, 1 Mn at 3.43 Å and 2 K at 3.52 Å [KS₆ octahedron, uneven bonds, angles 68 to 101°]", "Mn": "4 S at 2.45 Å [MnS₄ tetrahedron]", "S1": "1 Mn at 2.45 Å and 9 K (3 at 3.18, 3 at 3.23 and 3 at 3.67 Å)", "S2": "1 Mn at 2.45 Å and 7 K (3 at 3.11, 2 at 3.19 and 2 at 3.37 Å)"}, "lowest_mixture_of_other_formulas": [{"formula": "K2S", "space_group": "Fm-3m", "share_of_atoms": 0.545, "formation_energy_eV_per_atom": -1.27, "structure_is_from": "the Materials Project"}, {"formula": "K2MnS2", "space_group": "Ibam", "share_of_atoms": 0.455, "formation_energy_eV_per_atom": -1.351, "structure_is_from": "the Materials Project"}], "energy_above_that_mixture_meV_per_atom": -18}, "measured": ["Measured at an unlisted temperature: a = 9.873 Å and c = 7.645 Å (Bronger and Balk-Hardtdegen, Zeitschrift für anorganische und allgemeine Chemie 574, 89, 1989; COD 1539886). The relaxed volume is 2.0% smaller. In the measured cell, the relaxed fractional coordinates put every atom within 0.19 Å of its measured place.", "Measured: volume 29.33 Å³/atom (diffraction)."], "structure": {"cell": {"a": 9.815, "c": 7.583}, "sites": [["K", "6c", 0.1467, 0.8533, 0], ["K", "6c", 0.4717, 0.5283, 0.3199], ["Mn", "2b", "1/3", "2/3", 0.704], ["S", "2b", "1/3", "2/3", 0.0272], ["S", "6c", 0.196, 0.804, 0.6048]], "relaxed_in": "r²SCAN+rVV10", "before_relaxation": {"source": "a measured one from the Crystallography Open Database", "space_group": "P6_3mc", "cell": {"a": 9.873, "c": 7.645}, "sites": [["K", "6c", 0.1461, 0.8539, 0], ["K", "6c", 0.4611, 0.5389, 0.3194], ["Mn", "2b", "1/3", "2/3", 0.7037], ["S", "2b", "1/3", "2/3", 0.0257], ["S", "6c", 0.1963, 0.8037, 0.6036]]}}, "notes_on_the_results": {"notes": ["Learned potentials relaxed some other structures of this formula and put them higher, and DFT didn't calculate them. The nearest is in space group P4_2/nmc, and is estimated to lie about 110 meV per atom higher.", "The relaxed crystal is itself among the listed phases, one from the Materials Project, and the Materials Project or the COD lists a sample in its space group.", "The band gap is indirect, from K to Γ. The least direct gap lies at Γ."]}, "run_times": {"relaxation_and_ground_state": ["r²SCAN+rVV10 single point, 2 runs (22 atoms, 3×3×3 k-mesh, spin-polarised): 32 s (light settings) and 39 s on 4 vCPUs (AMD EPYC).", "r²SCAN+rVV10 single point, 8 runs (spin-polarised): from 11 s (22 atoms, 3×3×3 k-mesh, light settings) to 34 s (44 atoms, 32 k-points, light settings) on 16 vCPUs (AMD EPYC), summing to 3.1 min.", "r²SCAN+rVV10 relaxation (22 atoms, 3×3×3 k-mesh, spin-polarised, 4 steps): 18 s on 16 vCPUs (AMD EPYC).", "r²SCAN+rVV10 single point with band energies, 2 runs (22 atoms, 80 k-points, spin-polarised): 34 s (bands at 16 k-points) and 48 s (bands at 51 k-points) on 16 vCPUs (AMD EPYC).", "Together these used 81 vCPU-minutes."]}}